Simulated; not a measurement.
{"formula": "Y5S6", "space_group": "C2/m", "property": "electric field gradients and quadrupole couplings", "method": {"name": "r²SCAN", "program": "dft", "known_error": "In our tests on 74 crystals, 83 quadrupole couplings of various elements lay typically 10% from the measured ones, and within 25% four times in five, though small ones can be far off."}, "notes": ["The gradients are for atoms at rest. Vzz is the tensor's principal value of largest size. A coupling is the size of eQVzz/h, for the isotope's tabulated quadrupole moment Q (Stone, IAEA, INDC(NDS)-0833, 2021). A site's number counts its element's sites in the structure's order."], "caution": "Some of these results are doubtful; see the notes after them.", "structure": {"cell": {"a": 6.761, "b": 11.697, "c": 6.74, "beta": 109.44}, "sites": [["Y", "2a", 0, 0, 0], ["Y", "4g", 0, 0.3373, 0], ["Y", "4h", 0, 0.1664, 0.5], ["S", "4i", 0.2491, 0, 0.746], ["S", "8j", 0.2482, 0.1676, 0.2478]], "relaxed_in": "r²SCAN", "starting_structure": "a calculated one from the Alexandria database"}, "values": {"sites": {"Y1": {"Vzz_1e21_V_per_m2": -2.52, "asymmetry": 0.02}, "Y2": {"Vzz_1e21_V_per_m2": 1.66, "asymmetry": 0.13}, "Y3": {"Vzz_1e21_V_per_m2": null}, "S1": {"Vzz_1e21_V_per_m2": -0.89, "asymmetry": 0.08, "Vzz_axis": "towards a neighbouring Y", "isotope": "33S", "quadrupole_coupling_size_MHz": 1.5, "highest_NQR_line_MHz": 0.751}, "S2": {"Vzz_1e21_V_per_m2": -1.39, "asymmetry": 0.05, "Vzz_axis": "towards a neighbouring Y", "isotope": "33S", "quadrupole_coupling_size_MHz": 2.34, "highest_NQR_line_MHz": 1.17}}}, "ground_state": {"method": "r²SCAN", "program": "dft", "energy_above_hull_meV_per_atom": 0, "magnetic_order": "none"}, "notes_on_the_results": {"notes": ["In 10²¹ V/m², Vzz comes out as +0.34 (asymmetry 0.36) at Y3. That isn't given as a value, since it changes much with the k-points.", "At S1, a coarser mesh of k-points changes the gradient by 6%.", "By Löwdin's projections, S1's p orbital along the axis of Vzz holds 1.61 electrons, and the two across it 1.57 each on average; S2's p orbital along the axis of Vzz holds 1.62 electrons, and the two across it 1.58 each on average. These counts move charge from anions to cations, so they compare only between sites with like neighbours, and to about 0.03 electron. In our tests an imbalance of under 0.2 electron followed the gradient poorly.", "At Y1 and Y2, a coarser mesh of k-points may change the gradient by up to a quarter, or by 0.04 × 10²¹ V/m² where it is small."]}, "run_times": {"this_property": ["r²SCAN single point with electric field gradients, 2 runs (11 atoms): 8 s (360 k-points) and 13 s (768 k-points) on 16 vCPUs (AMD EPYC).", "r²SCAN single point (11 atoms, 360 k-points): 14 s on 16 vCPUs (AMD EPYC).", "Together these used 9.3 vCPU-minutes."]}}